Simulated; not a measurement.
{"material": "amorphous Si₉₁B₉ oxynitride with 71% N", "nominal_atomic_percent": {"B": 3.68, "N": 41.94, "O": 17.13, "Si": 37.25}, "how_its_cells_were_made": "The learned potential PET-MAD-S 1.6 cooled 6 melts of about 99 atoms (starting temperature 3700 to 4400 K) at 100 to 120 K/ps, with its pressure corrected to DFT's, to 45% of their starting temperature, and then to 300 K in a few ps. VASP, in r²SCAN+rVV10 without spin, then relaxed each glass's atoms and volume at 0 K. Springs kept the hot anions from pairing. So fast a quench leaves more disorder than a real glass has, and the composition may really crystallise or unmix.", "cell": "Number 1 of 6. One cell's values scatter about the glass's.", "atoms_in_the_cell": {"B": 4, "N": 42, "O": 17, "Si": 37}, "structure": {"method": "A learned potential's quench, last relaxed in r²SCAN+rVV10 by our DFT code.", "cubic_cell_side_angstrom": 10.52, "positions_angstrom": {"B": [[2.24, 5.04, 6.78], [7.87, 1.5, 2.08], [1.77, 8.72, 9.16], [2.31, 3.2, 5.04]], "N": [[6.88, 0.53, 2.91], [1.35, 0.24, 4.21], [6.5, 5.39, 2.59], [6.45, 1.64, 5.31], [3.91, 6.27, 3.31], [1.94, 2.17, 6.07], [4.94, 0.79, 0.42], [9.53, 8.75, 0.42], [10.36, 8.62, 5.27], [0.71, 8.3, 8.23], [8.06, 6.85, 4.96], [8.02, 0.4, 0.97], [4.45, 6.75, 5.89], [9.36, 6.49, 1.33], [4.65, 5.96, 8.43], [1.84, 2.29, 9.36], [8.89, 8.85, 2.97], [6.99, 2.69, 1.29], [8.6, 4.53, 10.0], [7.15, 1.88, 9.5], [4.66, 6.78, 0.62], [2.1, 2.91, 3.57], [6.35, 10.34, 7.77], [1.72, 4.19, 7.78], [5.76, 4.82, 5.12], [0.7, 4.07, 0.92], [0.55, 5.66, 9.53], [7.94, 3.92, 4.46], [6.06, 8.05, 7.22], [2.37, 0.83, 1.47], [8.72, 8.29, 7.25], [2.44, 8.06, 4.75], [7.24, 5.71, 7.39], [2.08, 6.46, 7.05], [6.84, 8.42, 1.23], [9.59, 1.69, 5.03], [3.18, 4.78, 9.99], [7.79, 9.79, 5.37], [1.1, 8.18, 2.68], [2.85, 4.49, 5.49], [4.07, 0.71, 3.33], [6.15, 4.32, 9.61]], "O": [[2.57, 7.68, 9.67], [5.6, 2.85, 3.48], [4.1, 3.03, 7.99], [0.26, 0.09, 6.85], [3.6, 8.96, 7.28], [9.95, 6.02, 7.08], [8.3, 1.52, 7.12], [0.03, 0.83, 0.23], [7.51, 6.95, 9.71], [1.97, 10.01, 9.61], [4.59, 4.23, 1.58], [8.99, 2.09, 2.58], [4.21, 9.12, 1.66], [10.33, 4.07, 3.56], [4.98, 8.86, 9.6], [8.77, 10.39, 8.97], [1.52, 5.65, 2.97]], "Si": [[7.27, 9.12, 6.88], [3.63, 6.43, 9.77], [4.84, 5.83, 1.99], [9.34, 10.37, 10.47], [4.52, 4.3, 8.97], [0.63, 1.08, 5.58], [3.98, 0.22, 1.61], [3.09, 7.67, 6.3], [5.61, 6.44, 7.12], [0.68, 6.53, 8.06], [6.45, 3.29, 4.95], [1.14, 9.05, 4.22], [8.08, 0.98, 5.6], [2.42, 2.68, 7.75], [5.09, 9.16, 8.03], [1.63, 0.91, 10.39], [7.59, 9.66, 2.16], [10.3, 9.03, 6.99], [8.22, 7.57, 0.49], [7.36, 5.45, 9.1], [8.76, 8.5, 4.64], [5.22, 8.38, 0.62], [9.27, 2.95, 3.93], [4.16, 5.47, 4.86], [1.6, 4.18, 9.68], [6.47, 1.19, 0.36], [7.58, 0.82, 8.34], [8.52, 6.64, 6.7], [2.31, 7.01, 3.34], [10.1, 8.01, 1.91], [5.61, 1.14, 3.83], [2.36, 1.23, 3.17], [7.22, 5.51, 4.2], [10.03, 5.22, 0.29], [1.13, 4.12, 2.6], [7.41, 3.36, 10.22], [6.01, 3.77, 2.16]]}}, "density": {"method": "The volume that VASP's r²SCAN+rVV10 gave after the learned potential's quench.", "known_error": "It was 4% from the measured density (root mean square) in 45 oxide glasses and dense films.", "g_per_cm3": 2.77}, "thermal_conductivity": {"method": "Calculated by the harmonic theory of Allen and Feldman, in r²SCAN+rVV10 without spin, by our plane-wave PAW DFT code. That relaxed the cell's atoms again at its volume, to 0.003 eV/Å, and found its force constants by perturbation theory, at 500 eV and Γ. They were interpolated to 4×4×4 wavevectors, with the long-ranged forces of the Born charges. A mode's diffusivity sums its couplings to the others by the heat flux, and we gave that sum's delta function a Gaussian's standard deviation of 1.9 meV, which is four spacings of the lower half of the modes. The modes have Bose–Einstein statistics, and the structure is frozen at every temperature. Anharmonicity, the long free paths of sound waves, any electrons' heat and a film's interfaces are left out.", "known_error": "It usually reads low, and it failed its check on films. For about 55 bulk oxide glasses at room temperature, it gave a median 0.8 of the measured value, and 0.65 to 1.1 for eight in ten. About a quarter of those were measured as diffusivities, which we multiplied by our own heat capacities. For 19 oxide and nitride films the median was 0.8 too, but that range was 0.5 to 1.6, and it predicted the changes between one laboratory's films no better than assuming none. In–Zn and In–Ga–Zn oxides read 0.45 to 0.75, and no oxide of Hf or Zr could be checked. Other temperatures are nearly unchecked, and the cold values can be much lower still, as Si₃N₄'s was at 100 K.", "cautions": ["Some of these results are doubtful; see the notes after them."], "at_300_k_w_per_m_k": 1.23, "along_x_y_and_z_at_300_k_w_per_m_k": [1.25, 1.27, 1.17], "by_temperature_w_per_m_k": {"100 K": 0.453, "150 K": 0.724, "200 K": 0.939, "250 K": 1.1, "300 K": 1.23, "400 K": 1.4, "500 K": 1.51, "600 K": 1.58}, "notes_on_the_results": {"cautions": ["In this cell, halving or doubling the Gaussian changes the value at 100 K by 14%."]}}, "dielectric_response": {"method": "Perturbation theory in r²SCAN+rVV10 by our DFT code, on a shifted 2×2×2 mesh, with the ions' part from the harmonic modes at Γ. One soft mode can dominate that part in a cell.", "known_error": "These weren't themselves checked against measurements. In 356 oxide cells both constants were a median 2% above those of a method in VASP, whose static constant erred by about 25% against measured oxides. That one was 1.6 to 1.8 times too high for five of nine films with much La or Zr, and only 0.4 to 0.6 of the four highest measured constants, those of Nb₂O₅, SrTa₂O₆, LaLuO₃ and a bismuth borate.", "electronic_dielectric_constant": 3.47, "static_dielectric_constant": 6.76, "mean_born_charges_e": {"B": 2.14, "N": -2.26, "O": -1.92, "Si": 3.22}}, "run_times": ["r²SCAN+rVV10 relaxation, perturbation theory with a field and Allen–Feldman sums in our DFT code (100 atoms): 344 s on 16 vCPUs (AMD EPYC)."]}